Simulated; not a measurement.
{"material": "amorphous SiO₂/largely crystalline HfO₂ with an oxide layer of 50% Lu and 50% Yb", "family": "dipole layers between amorphous silica and largely crystalline hafnia", "design": {"dopant": "Lu", "codopant": "Yb", "share": 50}, "added_cations_1e14_per_cm2": {"Lu": 3.63, "Yb": 3.63}, "method": "Learned potentials made this structure. NEP89 quenched the two films, and PET-MAD relaxed them, and then, with every mass set to 25 u, melted the middle of the stack at 5000 K, held it at 3200 K for 4.5 ps, cooled it to 1400 K in 9 ps and then to 100 K, and relaxed it. r²SCAN in VASP at 420 eV (PAW, Γ point, dipole correction) then relaxed it for up to 12 steps, towards 0.12 eV/Å. Atoms tagged 0 stayed where the potentials put them, and those tagged 2 moved as one body. A threshold shift is the vacuum step of a blank, which is the same stack with a layer of HfO₂, less this stack's. The learned potential is poor for open 4f shells, so it melted Lu in place of Yb, and only the DFT relaxation tells the two apart. There Yb is trivalent, with its 4f electrons held in the core, so their levels are left out of the gap. Our DFT code has no PAW file of Eu, Gd or Yb with 4f in the core, so VASP calculated these cells. The undoped ones are our DFT code's.", "check_against_measurements": "This method missed its check: for six elements, differences between mean shifts were 0.32 V off, where 0.25 was allowed and predicting no change gives 0.44. That supports a large change's direction, and not its size. The other quantities are unchecked. No measured shift was compared for Lu. No measured shift was compared for Yb.", "limits": "There is no silicon channel, gate metal or fixed charge, and the layer was put at the interface by hand. The potentials have no explicit long-range electrostatics. PET-MAD's energies favour large dipoles more than r²SCAN's do, so it probably exaggerates differences between layers. The slab's free faces can set its gap. The melt's height is fixed by an assumed volume for each oxide, which the added thickness mostly repeats.", "note": "This is one small glass. Its step scatters from glass to glass by 0.6 to 1.2 V, depending on the layer, so only the mean of many is a prediction. A state's shares are of its weight inside VASP's PAW spheres, and another division would give other shares.", "zero_of_the_shifts": "The blank only adds HfO₂ to HfO₂, which should shift nothing, yet its vacuum step lies 0.26 ± 0.05 V from that of the stack with no layer, for an unknown cause. So the zero of these shifts is unsure by about that much, and those from the blank were mostly more negative than the measured ones.", "threshold_shift_of_all_cells_V": {"mean": -0.288, "standard_error": 0.083, "cells": 128, "mean_from_the_stack_with_no_layer": -0.023}, "r2SCAN": {"vacuum_step_hafnia_less_silica_eV": -0.679, "slab_gap_eV": 4.554, "highest_filled_state_shares": {"Si": 0.0, "O": 0.95, "Hf": 0.05, "Yb": 0.0, "Lu": 0.0}, "lowest_empty_state_shares": {"Si": 0.0, "O": 0.17, "Hf": 0.78, "Yb": 0.02, "Lu": 0.03}, "threshold_shift_V": -0.83, "largest_force_left_eV_per_angstrom": 0.1, "dopants": {"Lu": {"effective_coordination_number": 4.83, "oxygen_bond_angstrom": 2.14, "share_of_its_oxygens_on_Si": 0.35, "share_of_its_oxygens_on_Hf": 0.65}, "Yb": {"effective_coordination_number": 5.44, "oxygen_bond_angstrom": 2.208, "share_of_its_oxygens_on_Si": 0.19, "share_of_its_oxygens_on_Hf": 0.76}}, "Si_O_Si_bridges": 43, "oxygens_on_one_Si": 10, "O_O_bonds": 0}, "structure_from_the_learned_potentials": {"cell_angstrom": [10.5, 10.5, 29.0], "elements": "Si O O O O O O Si O Si O O Si O Si Si O O O O O O O Si O Si Si Si O Si O O Si O Si O O O Si Si O O O O O O Si Si O O O O O O Si Si O O O O O Si Si O O O O Si O Si O Si O Hf Hf O Hf Hf Hf O O Hf Hf O O Hf Hf O Hf O O O O O O O Hf O Hf Hf O O O Hf O O O O O O Hf O O Hf O O O Hf O O O Hf O O O Hf O Hf O O O O O O O Hf Hf O Hf Hf O O O O Yb Lu O O Yb O O O Lu O Lu O O Yb O O O Yb O Lu", "tags": "00010101010100010110011010101001110000010110100111100011001011001011111012222121222122121121212221111221221122111111122222211221112121211221211111111111111111111111", "positions_angstrom": [[4.192, 7.309, 6.204], [10.113, 2.678, 6.88], [5.676, 0.878, 5.082], [4.974, 1.267, 14.482], [7.445, 2.252, 6.588], [3.772, 4.277, 11.995], [2.158, 2.069, 6.359], [4.433, 7.69, 14.616], [2.629, 6.923, 5.977], [2.338, 3.511, 12.284], [1.363, 6.406, 8.305], [2.349, 5.432, 10.42], [7.486, 5.762, 8.539], [6.693, 7.176, 8.426], [5.198, 10.013, 5.901], [8.929, 0.238, 9.63], [8.448, 8.192, 6.338], [7.682, 5.214, 10.027], [10.279, 5.38, 10.267], [10.499, 6.681, 5.937], [5.989, 3.708, 5.214], [3.953, 3.394, 9.621], [1.12, 7.743, 10.44], [3.377, 1.341, 7.154], [7.072, 10.435, 14.739], [1.363, 6.176, 6.677], [8.571, 7.524, 12.608], [5.959, 2.256, 5.964], [4.544, 8.122, 13.036], [1.162, 3.162, 7.04], [6.44, 9.789, 6.922], [8.776, 5.903, 12.348], [1.086, 6.236, 9.863], [10.447, 10.165, 9.877], [8.837, 1.728, 7.185], [5.156, 6.067, 5.845], [8.263, 9.516, 8.741], [6.666, 4.734, 7.584], [5.213, 7.354, 9.042], [8.532, 1.959, 12.174], [4.788, 8.552, 5.298], [5.812, 10.25, 12.299], [4.83, 5.908, 9.782], [4.737, 2.256, 7.064], [8.46, 0.72, 11.114], [1.644, 3.34, 8.596], [6.424, 5.077, 5.99], [6.24, 0.698, 13.596], [3.728, 1.344, 17.208], [1.13, 9.742, 12.147], [9.379, 8.4, 11.499], [8.926, 6.031, 7.855], [8.643, 1.626, 8.792], [3.774, 10.405, 6.57], [5.65, 8.662, 11.957], [8.924, 4.958, 11.043], [4.245, 7.67, 7.802], [7.83, 5.786, 5.49], [5.241, 8.382, 10.358], [1.404, 4.589, 6.354], [1.13, 4.318, 12.928], [0.286, 9.001, 10.988], [8.938, 6.659, 6.345], [8.978, 0.225, 6.573], [9.812, 1.77, 13.211], [2.813, 1.052, 8.652], [8.835, 3.412, 11.506], [2.612, 2.461, 9.516], [1.937, 2.452, 11.0], [3.837, 4.818, 10.428], [4.566, 8.973, 15.703], [8.029, 9.513, 7.13], [1.723, 0.381, 14.915], [9.57, 1.476, 23.491], [4.322, 9.309, 22.39], [0.823, 7.87, 23.914], [6.071, 1.474, 23.492], [7.85, 2.984, 18.66], [9.57, 6.725, 23.49], [4.278, 6.825, 20.144], [2.572, 8.193, 22.098], [7.82, 9.312, 22.393], [2.571, 6.722, 23.487], [4.41, 4.295, 20.109], [0.818, 5.43, 23.857], [0.821, 4.059, 22.388], [9.612, 0.508, 19.735], [7.816, 5.432, 23.864], [6.086, 0.448, 19.79], [9.381, 4.348, 18.255], [7.822, 2.624, 23.917], [9.472, 9.513, 18.395], [6.071, 2.945, 22.102], [5.928, 6.962, 18.201], [7.822, 7.873, 23.918], [4.32, 7.87, 23.916], [7.82, 4.062, 22.391], [9.596, 6.998, 18.166], [9.576, 7.094, 15.86], [7.803, 8.246, 18.544], [2.581, 9.325, 18.157], [2.571, 2.942, 22.096], [4.319, 2.621, 23.916], [4.323, 8.166, 18.685], [7.816, 0.183, 23.866], [9.559, 0.223, 21.906], [6.256, 4.362, 18.12], [7.8, 1.599, 20.122], [0.823, 2.621, 23.915], [2.566, 0.218, 21.905], [2.58, 5.521, 19.763], [6.304, 1.766, 17.941], [7.811, 6.799, 19.957], [4.495, 3.049, 18.193], [4.208, 3.9, 16.25], [0.887, 1.538, 19.522], [7.743, 7.7, 16.561], [0.822, 9.309, 22.389], [9.57, 8.197, 22.102], [6.066, 0.222, 21.906], [0.818, 0.18, 23.859], [4.321, 4.06, 22.389], [2.568, 5.468, 21.904], [7.712, 9.552, 20.238], [4.426, 1.655, 19.77], [6.071, 6.722, 23.49], [6.065, 5.471, 21.904], [6.053, 5.639, 19.82], [0.785, 4.328, 20.208], [9.321, 1.772, 18.066], [4.321, 0.179, 23.861], [0.648, 5.803, 15.652], [6.072, 8.195, 22.102], [4.403, 9.525, 20.226], [9.559, 5.472, 21.905], [1.099, 0.882, 13.179], [9.612, 5.648, 19.776], [9.571, 2.946, 22.102], [2.571, 1.473, 23.489], [0.68, 8.336, 18.585], [4.321, 5.428, 23.86], [0.767, 9.567, 20.237], [7.773, 4.3, 20.279], [2.594, 4.102, 18.27], [5.746, 0.218, 16.328], [10.343, 4.193, 14.643], [1.234, 3.21, 15.942], [7.019, 7.864, 12.304], [2.652, 5.459, 16.264], [0.555, 8.387, 16.521], [6.029, 9.546, 18.211], [8.572, 5.261, 15.486], [6.697, 5.814, 16.36], [2.888, 7.296, 14.981], [3.195, 2.232, 15.37], [0.922, 6.802, 19.882], [2.866, 6.752, 17.988], [2.652, 0.429, 19.745], [2.591, 2.243, 13.288], [7.129, 1.943, 12.964], [5.347, 6.446, 14.99], [0.612, 3.088, 18.114], [9.186, 7.811, 14.048], [2.36, 9.189, 15.958]]}, "structure_after_r2SCAN": {"cell_angstrom": [10.5, 10.5, 29.0], "elements": "Si O O O O O O Si O Si O O Si O Si Si O O O O O O O Si O Si Si Si O Si O O Si O Si O O O Si Si O O O O O O Si Si O O O O O O Si Si O O O O O Si Si O O O O Si O Si O Si O Hf Hf O Hf Hf Hf O O Hf Hf O O Hf Hf O Hf O O O O O O O Hf O Hf Hf O O O Hf O O O O O O Hf O O Hf O O O Hf O O O Hf O O O Hf O Hf O O O O O O O Hf Hf O Hf Hf O O O O Yb Lu O O Yb O O O Lu O Lu O O Yb O O O Yb O Lu", "tags": "00010101010100010110011010101001110000010110100111100011001011001011111012222121222122121121212221111221221122111111122222211221112121211221211111111111111111111111", "positions_angstrom": [[4.192, 7.309, 6.204], [10.113, 2.678, 6.88], [5.676, 0.878, 5.082], [5.077, 1.029, 14.401], [7.445, 2.252, 6.588], [3.857, 4.208, 11.957], [2.158, 2.069, 6.359], [4.51, 7.395, 14.481], [2.629, 6.923, 5.977], [2.452, 3.403, 12.273], [1.363, 6.406, 8.305], [2.406, 5.408, 10.411], [7.486, 5.762, 8.539], [6.693, 7.176, 8.426], [5.198, 10.013, 5.901], [8.979, 0.225, 9.605], [8.448, 8.192, 6.338], [7.718, 5.152, 9.997], [10.339, 5.312, 10.226], [10.499, 6.681, 5.937], [5.989, 3.708, 5.214], [3.977, 3.379, 9.574], [1.181, 7.708, 10.43], [3.377, 1.341, 7.154], [7.212, 10.239, 14.571], [1.363, 6.176, 6.677], [8.67, 7.494, 12.53], [5.959, 2.256, 5.964], [4.661, 7.969, 12.959], [1.162, 3.162, 7.04], [6.44, 9.789, 6.922], [8.842, 5.885, 12.259], [1.134, 6.199, 9.864], [10.498, 10.122, 9.746], [8.837, 1.728, 7.185], [5.156, 6.067, 5.845], [8.263, 9.516, 8.741], [6.666, 4.734, 7.584], [5.213, 7.354, 9.042], [8.626, 1.924, 12.174], [4.788, 8.552, 5.298], [5.882, 10.182, 12.185], [4.871, 5.89, 9.765], [4.737, 2.256, 7.064], [8.608, 0.684, 11.119], [1.644, 3.34, 8.596], [6.424, 5.077, 5.99], [6.354, 0.567, 13.494], [3.849, 0.959, 17.07], [1.19, 9.782, 12.02], [9.441, 8.409, 11.428], [8.926, 6.031, 7.855], [8.643, 1.626, 8.792], [3.774, 10.405, 6.57], [5.733, 8.59, 11.898], [8.977, 4.907, 10.995], [4.245, 7.67, 7.802], [7.83, 5.786, 5.49], [5.254, 8.374, 10.327], [1.404, 4.589, 6.354], [1.25, 4.192, 12.936], [0.345, 8.993, 10.894], [8.938, 6.659, 6.345], [8.978, 0.225, 6.573], [9.897, 1.758, 13.235], [2.813, 1.052, 8.652], [8.909, 3.369, 11.493], [2.629, 2.457, 9.5], [1.972, 2.414, 10.981], [3.888, 4.789, 10.406], [4.661, 8.622, 15.613], [8.029, 9.513, 7.13], [1.874, 0.122, 14.774], [9.717, 1.042, 23.221], [4.469, 8.875, 22.12], [0.97, 7.436, 23.644], [6.218, 1.04, 23.222], [8.007, 2.575, 18.429], [9.717, 6.291, 23.22], [4.42, 6.41, 19.889], [2.719, 7.759, 21.828], [7.967, 8.878, 22.123], [2.718, 6.288, 23.217], [4.572, 3.887, 19.856], [0.965, 4.996, 23.587], [0.968, 3.625, 22.118], [9.77, 0.102, 19.494], [7.963, 4.998, 23.593], [6.243, 0.044, 19.57], [9.519, 3.958, 18.001], [7.969, 2.19, 23.647], [9.599, 9.116, 18.173], [6.218, 2.511, 21.832], [6.063, 6.562, 17.975], [7.969, 7.44, 23.648], [4.467, 7.437, 23.646], [7.966, 3.628, 22.121], [9.723, 6.628, 17.939], [9.693, 6.793, 15.69], [7.942, 7.852, 18.334], [2.71, 8.922, 17.939], [2.718, 2.508, 21.826], [4.466, 2.187, 23.646], [4.466, 7.764, 18.439], [7.963, -0.251, 23.596], [9.706, -0.211, 21.636], [6.422, 3.974, 17.89], [7.955, 1.18, 19.874], [0.97, 2.187, 23.645], [2.713, -0.216, 21.635], [2.719, 5.134, 19.519], [6.446, 1.388, 17.725], [7.952, 6.375, 19.706], [4.652, 2.695, 18.024], [4.354, 3.55, 16.096], [1.04, 1.113, 19.285], [7.843, 7.322, 16.356], [0.968, 8.875, 22.119], [9.717, 7.763, 21.832], [6.213, -0.212, 21.636], [0.965, -0.254, 23.588], [4.468, 3.626, 22.119], [2.714, 5.034, 21.634], [7.847, 9.129, 20.001], [4.606, 1.257, 19.563], [6.218, 6.288, 23.22], [6.212, 5.037, 21.634], [6.206, 5.241, 19.579], [0.913, 3.916, 19.947], [9.481, 1.377, 17.845], [4.468, -0.254, 23.591], [0.75, 5.479, 15.551], [6.219, 7.761, 21.832], [4.548, 9.11, 19.971], [9.706, 5.038, 21.635], [1.177, 0.818, 13.152], [9.753, 5.24, 19.524], [9.718, 2.512, 21.832], [2.718, 1.039, 23.219], [0.817, 7.938, 18.364], [4.468, 4.995, 23.59], [0.91, 9.152, 19.99], [7.927, 3.88, 20.028], [2.745, 3.711, 18.065], [5.874, -0.134, 16.181], [10.431, 3.882, 14.571], [1.364, 2.864, 15.758], [7.114, 7.819, 12.227], [2.786, 5.14, 16.024], [0.677, 8.077, 16.32], [6.176, 9.154, 17.999], [8.674, 4.98, 15.265], [6.791, 5.45, 16.144], [2.948, 7.018, 14.776], [3.325, 1.904, 15.282], [1.063, 6.381, 19.621], [3.005, 6.365, 17.758], [2.826, 0.035, 19.48], [2.736, 2.094, 13.216], [7.208, 1.869, 12.936], [5.362, 6.101, 14.85], [0.768, 2.706, 17.932], [9.323, 7.718, 13.966], [2.453, 8.893, 15.777]]}, "run_times": ["melt and quench of 2 cells with the learned potential PET-MAD, 64 runs (164 atoms): 2,031 to 5,452 s each on 4 vCPUs (AMD EPYC, Intel Xeon).", "r²SCAN relaxation in VASP, 128 runs (164 atoms): 2,058 to 8,592 s each on 16 vCPUs (AMD EPYC, Intel Xeon).", "HSE06 single point in VASP, 4 runs (164 atoms): 1,301 to 2,022 s each on 16 vCPUs (AMD EPYC, Intel Xeon)."]}